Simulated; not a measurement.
{"formula": "V2CrPd6", "space_group": "Fmmm", "property": "plasma frequency and Fermi velocity", "method": {"name": "r²SCAN", "program": "The DFT code and BoltzTraP2 26.3.1", "known_error": "In our tests on 28 metals, its plasma frequencies missed the measured ones by 13% in the median and were mostly too high, most of all in the magnets Fe and FeSn, at 1.7 and 2.6 times the measured."}, "notes": ["BoltzTraP2 interpolated the bands from 6424 irreducible k-points. The sums over the Fermi surface are at 300 K, without spin–orbit coupling. The plasma frequency is Drude's, unscreened. All electrons are taken to have one mean free path λ, which isn't calculated. Correlations that make electrons heavier are left out.", "These are the figures of the magnetic order that is given, and can change much with that order.", "The remaining notes are on the crystal's structure and ground state.", "r²SCAN puts the magnetic metals Cr, Fe and Co too low in energy beside many of their compounds, so one that has been made can seem unstable, most of all where that element is among its competing phases.", "r²SCAN can give a metal moments that are too large, or that the real one lacks, and can choose the wrong order."], "structure": {"cell": {"a": 3.887, "b": 11.578, "c": 11.674}, "sites": [["V", "8i", 0, 0, 0.3341], ["Cr", "4a", 0, 0, 0], ["Pd", "8h", 0, 0.3389, 0], ["Pd", "16m", 0, 0.1599, 0.1673]], "relaxed_in": "r²SCAN", "starting_structure": "a calculated one from the Alexandria database"}, "values": {"plasma_frequency_eV": 3.34, "rms_fermi_velocity_1e5_m_per_s": 3.2, "resistivity_times_mean_free_path_1e-16_ohm_m2": 16.5, "lowest_plasma_frequency_eV": 1.87, "highest_plasma_frequency_eV": 4.06, "resistivity_times_mean_free_path_along_best_axis_1e-16_ohm_m2": 11.6, "resistivity_times_mean_free_path_along_worst_axis_1e-16_ohm_m2": 37.0}, "ground_state": {"method": "r²SCAN", "program": "dft", "energy_above_hull_meV_per_atom": 15, "magnetic_order": "antiferromagnetic"}, "notes_on_the_results": {"notes": ["The plasma frequency is 4.06 eV along a, 3.67 along c and 1.87 along b, with a root mean square of 3.34. On their own k-mesh, these sums have 0.61 states per eV and atom at the Fermi level.", "The resistivity times λ is 11.6 × 10⁻¹⁶ Ω m² along a, 14.5 along c and 37.0 along b, with a harmonic mean of 16.5."]}, "run_times": {"this_property": ["r²SCAN single point with band energies, 47 runs (18 atoms, 324 k-points, spin-polarised): from 35 s (bands at 59 k-points) to 1.9 min (bands at 292 k-points) on 16 vCPUs (AMD EPYC), summing to 61 min.", "BoltzTraP2, band interpolation and Boltzmann transport, 5 runs (18 atoms, 24 bands): from 7 s (59 irreducible k-points) to 32 s (2,261 irreducible k-points) on 4 vCPUs (AMD EPYC), summing to 68 s.", "BoltzTraP2, band interpolation and Boltzmann transport (18 atoms, 24 bands, 6,424 irreducible k-points): 5.0 min on 32 vCPUs (AMD EPYC).", "Together these used 19 vCPU-hours."]}}